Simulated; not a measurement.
{"formula": "Ba3As4", "space_group": "Fdd2", "property": "orbital make-up of the electronic states", "method": {"name": "r²SCAN+rVV10, with Löwdin's projections of the states", "program": "our DFT code", "known_error": "In our tests on 61 crystals, our DFT code and VASP agreed within 0.05 eV on a centre and 1 point on a share nine times in ten, but another choice of orbitals often changes a share by 10 to 60% of itself, and typically moves a centre by 0.1 eV, or by 0.3 for an early metal's d and 0.7 for a metal's p."}, "notes": ["Our DFT code projects the states on free atoms' orbitals, made orthogonal by Löwdin's method, and our own script averages over energy, so counts and shares are approximate.", "A shell's centre is the mean energy of the middle 80% of its filled states, over all its element's atoms, and its marks are the means around their 10% and 90% points. Its count includes its share of the bonds, so a formally empty shell has one too.", "Energies are from the valence-band top, and states are counted down to −17 eV. A shell may have gaps between its marks, so its centre is a mean and needn't be a level. Weight in a distant band can pull a mark far out, and the centre too.", "The shares of the highest filled and the lowest empty state are means over any states that are degenerate with them. Those within 0.3 eV can differ, since a flatter band nearby can outweigh that state.", "The rest of the states lies in shells that aren't named, such as most elements' outer s, or in no orbital, as between the atoms. Most metals' empty p shells aren't projected on, so their neighbours' counts and shares take in part of that weight.", "The empty d shell of Ba is projected on for the shares, and not for the counts.", "The d shell of Ba is wide enough to take in part of the neighbours' states, so its weight in the filled states can be too high.", "These states are calculated without spin–orbit coupling, which would split Ba 5p."], "caution": "The crystal's structure or ground state is in some doubt; see the notes after the results.", "values": {"filled_shells": {"Ba 5p": {"electrons_per_atom": 6.0, "centre_eV": -13.26, "lower_mark_eV": -13.7, "upper_mark_eV": -12.4}, "As 4s": {"electrons_per_atom": 1.8, "centre_eV": -9.98, "lower_mark_eV": -13.0, "upper_mark_eV": -7.0}, "As 4p": {"electrons_per_atom": 4.2, "centre_eV": -2.02, "lower_mark_eV": -5.9, "upper_mark_eV": -0.5}}, "shares_within_0.3_eV_of_the_valence_band_top_percent": {"As 4p": 77, "Ba 5d": 17, "As 4s": 1, "the rest": 5}, "shares_within_0.3_eV_of_the_conduction_band_bottom_percent": {"Ba 5d": 49, "As 4p": 39, "As 4s": 7, "the rest": 5}, "shares_of_the_highest_filled_state_percent": {"As 4p": 83, "Ba 5d": 9, "the rest": 7}, "shares_of_the_lowest_empty_state_percent": {"Ba 5d": 49, "As 4p": 39, "As 4s": 8, "the rest": 3}}, "structure": {"cell": {"a": 15.421, "b": 18.823, "c": 6.309}, "sites": [["Ba", "8a", 0, 0, 0], ["Ba", "16b", -0.001, 0.1675, 0.4907], ["As", "16b", 0.083, 0.0002, 0.4967], ["As", "16b", 0.0901, 0.3288, 0.498]], "relaxed_in": "r²SCAN+rVV10", "starting_structure": "a calculated one, made by putting other elements into a structure from the Materials Project or the Crystallography Open Database and relaxing it with the learned potential PET-OMat"}, "ground_state": {"method": "r²SCAN+rVV10", "program": "our DFT code", "energy_above_hull_meV_per_atom": 0, "magnetic_order": "none"}, "notes_on_the_results": {"notes": ["The highest energy at which Ba 5p holds most of the states is −13.02 eV, and the next band begins 0.60 eV above that.", "The remaining notes are on the crystal's structure and ground state.", "At its size, the gap in r²SCAN+rVV10 is typically 20 to 40% too narrow, by our tests, and can be under half the real one."]}, "run_times": {"this_property": ["Our DFT code, r²SCAN+rVV10 single point with density of states, 2 runs (14 atoms, 6×6×6 k-mesh, 10×10×10 k-mesh for the density of states): 2.4 to 2.5 min each on 16 vCPUs (AMD EPYC).", "Of these, the runs added for the analysis of the shells (methods run: r²SCAN+rVV10) used 38 vCPU-minutes.", "Of these, the runs added for the analysis of the band edges (methods run: r²SCAN+rVV10) used 40 vCPU-minutes.", "A calculation may also rest on runs that weren't added for it."]}}